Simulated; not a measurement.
{"formula": "NiPdF2", "space_group": "R-3m", "property": "relaxed structure and formation energy", "method": {"name": "r²SCAN+U+rVV10 (U = 2.4 eV on Ni)", "program": "dft", "known_error": "On oxides and halides with a U in our tests, it missed measured formation enthalpies by 0.03 eV per atom and volumes by 2% on average; but in 131 F-rich crystals, r²SCAN+rVV10, mostly without a U, made every volume smaller than the measured one, by 6% on average. Its competing phases and elements may have used any of our builds. Put on one zero, their energies agreed within 0.13 meV per atom in nine of ten, but about one magnetic run in fifty ended in another state."}, "notes": ["A learned potential took the relaxation's first steps, and DFT finished it. No distortion of lower symmetry was looked for, except any that an order of spins or orbitals brings, so the crystal may be unstable against one.", "The hull is built from a list of measured and predicted phases of these elements, in the same method. Most of those were relaxed by a learned potential and then loosely by DFT, which in a few left the potential's cell as it was.", "The energies of the metals with a U, and of O₂, F₂ and Cl₂, each have a shift that is fitted to measured formation enthalpies.", "In our tests on fluorides of Cr and Co, the method favoured the metal's higher valence by about 0.2 eV per metal atom, which bears on the energy above the hull.", "The states at the Fermi level are averaged over about 0.1 eV.", "The formation energy is relative to Ni's fitted energy, fcc Pd (ferromagnetic in r²SCAN+rVV10, unlike the real metal; the moments lower that metal by about 10 meV per Pd atom) and F₂'s fitted energy.", "Our list of phases has no other structure of this formula, so none was compared.", "r²SCAN+U+rVV10 can choose the wrong magnetic order, or give one to a crystal that really has none."], "caution": "Some of these results are doubtful; see the notes after them.", "values": {"formation_energy_eV_per_atom": -1.187, "energy_above_hull_meV_per_atom": 533, "band_gap_eV": 0.0, "states_at_fermi_level_per_eV_per_atom": 0.82, "unenhanced_sommerfeld_coefficient_mJ_per_K2_per_mol_of_atoms": 1.93, "density_g_per_cm3": 6.03, "volume_Å3_per_atom": 13.97, "magnetic_order": "antiferromagnetic", "kind_of_order_is_decided_in_this_method": false, "net_moment_μB_per_formula_unit": 0.0, "dimensions_of_bonding": 3, "is_polar": false, "nearest_neighbours_Å": {"Ni–F": 1.98, "Pd–F": 2.84}, "neighbours": {"Ni": "6 F at 1.98 Å [NiF₆ octahedron]", "Pd": "2 F at 2.84 Å and 6 Pd at 2.87 Å", "F": "3 Ni at 1.98 Å and 1 Pd at 2.84 Å"}, "shortest_distances_of_other_pairs_Å": {"Ni–Ni": 2.87}, "lowest_mixture_of_other_formulas": [{"formula": "NiF2", "space_group": "P4_2/mnm", "share_of_atoms": 0.75, "formation_energy_eV_per_atom": -2.294, "structure_is_from": "the Materials Project"}, {"formula": "Pd", "share_of_atoms": 0.25}], "energy_above_that_mixture_meV_per_atom": 533}, "structure": {"cell": {"a": 2.869, "c": 23.519}, "sites": [["Ni", "3a", 0, 0, 0], ["Pd", "3b", 0, 0, 0.5], ["F", "6c", 0, 0, 0.3793]], "relaxed_in": "r²SCAN+U+rVV10 (U = 2.4 eV on Ni)", "before_relaxation": {"source": "a calculated one from the Alexandria database", "space_group": "R-3m", "cell": {"a": 2.907, "c": 25.682}, "sites": [["Ni", "3a", 0, 0, 0], ["Pd", "3b", 0, 0, 0.5], ["F", "6c", 0, 0, 0.3755]]}}, "notes_on_the_results": {"notes": ["Through its 6 F, Ni shares edges with 6 Ni. That count leaves out Pd.", "The crystal's strongest bonds, judged by their lengths, formed layers before its relaxation, and now form a three-dimensional network. A bond that joins them, Pd–F, has shortened from 3.20 to 2.84 Å.", "The magnetic order is undecided, since the lowest states are too close to rank with confidence.", "Occupations of the d shells' natural orbitals, out of 1 for each spin, with U = 2.4 eV on Ni: Ni, majority 1.00 × 5 and minority 1.00 × 3, 0.12 × 2.", "The electrons with a U may settle in several states, and this is the lowest that a search found in this cell.", "The crystal comes out as a metal with its U, which suits insulators: a U favours moments, and an order of charges or orbitals that would open a gap can be missed."]}, "run_times": {"relaxation_and_ground_state": ["The learned potential PET-OMat, first guess at the structure, which DFT may not use (4 atoms): 14 s on 4 vCPUs (AMD EPYC).", "r²SCAN+U+rVV10 single point, 21 runs: from 6 s (4 atoms, 578 k-points, light settings) to 29 s (8 atoms, 200 k-points, spin-polarised, light settings) on 4 vCPUs (AMD EPYC), summing to 4.0 min.", "r²SCAN+U+rVV10 single point, 9 runs (spin-polarised, light settings): from 8 s (8 atoms, 216 k-points) to 56 s (16 atoms, 400 k-points) on 16 vCPUs (AMD EPYC), summing to 3.1 min.", "r²SCAN+U+rVV10 search for the lowest filling of the orbitals, 2 runs (spin-polarised, light settings): 9 s (8 atoms, 25 k-points) and 11 s (4 atoms, 49 k-points) on 4 vCPUs (AMD EPYC).", "r²SCAN+U+rVV10 relaxation, 6 runs (spin-polarised): from 12 s (4 atoms, 784 k-points, 6 steps) to 8.4 min (16 atoms, 1,350 k-points, 4 steps) on 16 vCPUs (AMD EPYC), summing to 12 min.", "r²SCAN+U+rVV10 single point, 3 runs (8 atoms, spin-polarised, light settings): from 7 s (49 k-points) to 15 s (289 k-points) on 4 vCPUs (AMD EPYC), summing to 31 s.", "r²SCAN+U+rVV10 single point with band energies (8 atoms, 2,700 k-points, bands at 228 k-points, spin-polarised): 40 s on 16 vCPUs (AMD EPYC).", "Together these used 4.5 vCPU-hours."]}}